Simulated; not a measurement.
{"formula": "NaAg2IrBr8", "space_group": "P-1", "property": "band gap", "method": {"name": "HSE06, without phonons or spin–orbit coupling", "program": "dft", "known_error": "We have no test on such magnets, and in our tests on 44 magnetic insulators of 3d metals HSE06 missed the measured gap by 0.7 eV on average."}, "notes": ["Whether the gap is direct is judged in the zone of the magnetic cell, which is twice as large as the crystal's primitive cell and folds its bands.", "In our tests on eight semiconductors of Ru or Ir, HSE06's gaps were 0.3 eV wider than measured on average, and r²SCAN's were the nearer in six.", "HSE06 with spin–orbit coupling isn't set up here for magnets.", "Spin–orbit coupling, which is left out, may change this gap.", "The remaining notes are on the crystal's structure and ground state.", "Without a U, r²SCAN+rVV10 can turn an insulating oxide or halide with moments into a metal.", "r²SCAN+rVV10 can give a metal moments that are too large, or that the real one lacks, and can choose the wrong order."], "values": {"band_gap_eV": 0.72, "gap_type": "indirect", "least_direct_gap_eV": 0.79, "band_gap_with_spin_orbit_eV": null, "sizes_of_the_largest_moments_within_atomic_spheres_μB": {"Ag": 0.28, "Br": 0.17}}, "structure": {"cell": {"a": 6.256, "b": 6.681, "c": 8.114, "alpha": 92.1, "beta": 93.7, "gamma": 108.46}, "sites": [["Na", "1a", 0, 0, 0], ["Ag", "2i", 0.0017, 0.5131, 0.2426], ["Ir", "1b", 0, 0, 0.5], ["Br", "2i", 0.2337, 0.2367, 0.3052], ["Br", "2i", 0.2426, 0.7709, 0.4875], ["Br", "2i", 0.252, 0.2249, 0.7342], ["Br", "2i", 0.2773, 0.7248, 0.9855]], "relaxed_in": "r²SCAN+rVV10", "starting_structure": "a calculated one from the Alexandria database"}, "ground_state": {"method": "r²SCAN+rVV10", "program": "dft", "energy_above_hull_meV_per_atom": 13, "band_gap_eV": 0.0, "band_gap_with_spin_orbit_eV": 0.0, "magnetic_order": "antiferromagnetic"}, "notes_on_the_results": {"notes": ["The structure was relaxed as a metal's, since r²SCAN+rVV10 leaves it no gap.", "The remaining notes are on the crystal's structure and ground state.", "Spin–orbit coupling takes the ground state's density of states at the Fermi level from 0.23 to 0.36 per eV per atom."]}, "run_times": {"this_property": ["HSE06 single point with band energies, 2 runs (24 atoms, 18 k-points, bands at 7 k-points, spin-polarised): 67 s to 1.7 min each on 32 vCPUs.", "PBEsol+U single point (24 atoms, 4 k-points, spin-polarised): 14 s on 4 vCPUs (Intel Xeon).", "HSE06 single point (24 atoms, 18 k-points, spin-polarised): 76 s on 32 vCPUs (AMD EPYC).", "Together these used 2.2 vCPU-hours."]}}